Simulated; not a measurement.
{"series": "On α-AlF₃(01-12) with one added AlF₃ unit, BL₃ hands one L to one Al atom, and leaves with one of the surface's halogen atoms", "what_changes": "the ligand L", "about": "These values are gathered from the members' own records, and the series may have further members that aren't given here. A pair of members is compared in the methods that have both. The methods disagree on it if two put it in opposite orders, each by more than any stated margin, and it's otherwise too close to tell if one is within that margin. Signs are counted likewise. A percentage is null where the mean size is within the margin. Agreement between methods doesn't show that they're right.", "quantities": [{"quantity": "the barrier from the lowest earlier minimum on the surface to the saddle, in eV", "methods_and_checks": ["A model of a step in thermal atomic layer etching. Materials and reagents are varied systematically, so this pair needn't be a known or workable etch. A star marks what is bound to the surface. Each gas is the one written molecule, though some would condense or form dimers, as those of Al and Ga do strongly. Plane-wave PAW DFT on slabs in the DFT code, with no zero-point terms. A learned potential proposed the structures, r²SCAN+rVV10 converged them, and any other method is a single point on those. This sort missed our check against the temperatures at which chlorosilanes begin to exchange Cl for F on fluoride powders, which tests only an order. Over 14 cases, the path's highest point over the free reagent in r²SCAN+rVV10 put 16 of 22 like pairs (73%) in the measured order, where the mark was 75% and chance gives 50%. No other reagent or sort of surface was tested. Si(CH₃)₄, which doesn't react, lay above SiCl₄ on 5 of the 5 fluorides that have both values, where the mark was 5 of 6. No single step's measured barrier was found. RPBE has no dispersion term, so can put a state that dispersion binds, as it does a large adsorbed molecule, far too high. The methods' agreement is therefore also counted without it. On bare oxides alone, it found a lower one in 4 of 7. "], "members": [{"member": "Br", "note": "No reliable value was found."}, {"member": "CH₃", "note": "F* + B(CH₃)₃ → CH₃* + BF(CH₃)₂. B goes to a bridging F of the same Al atom. The B–F bond is already made at the path's start, so its saddle is only a later part's, and an earlier one may lie higher. No path was converged up to one of its minima, so a higher saddle may lie there. Its own record lists a doubt.", "r²SCAN+rVV10": 1.4, "HSE06-D3(BJ)": 1.27, "rev-vdW-DF2": 1.14, "RPBE": 0.67, "ωB97M-V": 1.36}, {"member": "Cl", "note": "F* + BCl₃ → Cl* + BFCl₂. B goes to a terminal F of the same Al atom. The barrier counts from a state in which one of the gas's ligands is also bonded to another metal atom than the reacting one, and so includes its release from there. No path was converged up to one of its minima, so a higher saddle may lie there. Its own record lists a doubt. It counts from the gas bound at another site.", "r²SCAN+rVV10": 1.22, "HSE06-D3(BJ)": 1.17, "rev-vdW-DF2": 1.07, "RPBE": 0.58, "ωB97M-V": 1.19}], "agreement": {"margin": 0.03, "all methods but RPBE": {"on_each_member's_sign": {"agree": 2, "disagree": 0}, "on_each_pair's_order": {"agree": 1, "disagree": 0}}, "all methods": {"on_each_member's_sign": {"agree": 2, "disagree": 0}, "on_each_pair's_order": {"agree": 1, "disagree": 0}}, "HSE06-D3(BJ) against r²SCAN+rVV10": {"on_each_member's_sign": {"agree": 2, "disagree": 0}, "on_each_pair's_order": {"agree": 1, "disagree": 0}, "mean_difference": -0.09, "mean_absolute_difference_as_percent_of_the_mean_size": 6.9, "mean_absolute_difference_in_changes_between_members_as_percent_of_their_mean_size": 44.4}, "rev-vdW-DF2 against r²SCAN+rVV10": {"on_each_member's_sign": {"agree": 2, "disagree": 0}, "on_each_pair's_order": {"agree": 1, "disagree": 0}, "mean_difference": -0.205, "mean_absolute_difference_as_percent_of_the_mean_size": 15.6, "mean_absolute_difference_in_changes_between_members_as_percent_of_their_mean_size": 61.1}, "ωB97M-V against r²SCAN+rVV10": {"on_each_member's_sign": {"agree": 2, "disagree": 0}, "on_each_pair's_order": {"agree": 1, "disagree": 0}, "mean_difference": -0.035, "mean_absolute_difference_as_percent_of_the_mean_size": 2.7, "mean_absolute_difference_in_changes_between_members_as_percent_of_their_mean_size": 5.6}, "RPBE against r²SCAN+rVV10": {"on_each_member's_sign": {"agree": 2, "disagree": 0}, "on_each_pair's_order": {"agree": 1, "disagree": 0}, "mean_difference": -0.685, "mean_absolute_difference_as_percent_of_the_mean_size": 52.3, "mean_absolute_difference_in_changes_between_members_as_percent_of_their_mean_size": 50.0}}}, {"quantity": "the largest rise on the whole way from the reactants to the products, any desorption included, in eV", "methods_and_checks": ["A model of a step in thermal atomic layer etching. Materials and reagents are varied systematically, so this pair needn't be a known or workable etch. A star marks what is bound to the surface. Each gas is the one written molecule, though some would condense or form dimers, as those of Al and Ga do strongly. Plane-wave PAW DFT on slabs in the DFT code, with no zero-point terms. A learned potential proposed the structures, r²SCAN+rVV10 converged them, and any other method is a single point on those. This sort missed our check against the temperatures at which chlorosilanes begin to exchange Cl for F on fluoride powders, which tests only an order. Over 14 cases, the path's highest point over the free reagent in r²SCAN+rVV10 put 16 of 22 like pairs (73%) in the measured order, where the mark was 75% and chance gives 50%. No other reagent or sort of surface was tested. Si(CH₃)₄, which doesn't react, lay above SiCl₄ on 5 of the 5 fluorides that have both values, where the mark was 5 of 6. No single step's measured barrier was found. RPBE has no dispersion term, so can put a state that dispersion binds, as it does a large adsorbed molecule, far too high. The methods' agreement is therefore also counted without it. On bare oxides alone, it found a lower one in 4 of 7. "]}, {"quantity": "the saddle's energy from the gas, in eV", "methods_and_checks": ["A model of a step in thermal atomic layer etching. Materials and reagents are varied systematically, so this pair needn't be a known or workable etch. A star marks what is bound to the surface. Each gas is the one written molecule, though some would condense or form dimers, as those of Al and Ga do strongly. Plane-wave PAW DFT on slabs in the DFT code, with no zero-point terms. A learned potential proposed the structures, r²SCAN+rVV10 converged them, and any other method is a single point on those. This sort missed our check against the temperatures at which chlorosilanes begin to exchange Cl for F on fluoride powders, which tests only an order. Over 14 cases, the path's highest point over the free reagent in r²SCAN+rVV10 put 16 of 22 like pairs (73%) in the measured order, where the mark was 75% and chance gives 50%. No other reagent or sort of surface was tested. Si(CH₃)₄, which doesn't react, lay above SiCl₄ on 5 of the 5 fluorides that have both values, where the mark was 5 of 6. No single step's measured barrier was found. RPBE has no dispersion term, so can put a state that dispersion binds, as it does a large adsorbed molecule, far too high. The methods' agreement is therefore also counted without it. On bare oxides alone, it found a lower one in 4 of 7. "], "members": [{"member": "Br", "note": "F* + BBr₃ → Br* + BFBr₂. B goes to a terminal F of the same Al atom. No path was converged up to one of its minima, so a higher saddle may lie there. Its own record lists a doubt.", "r²SCAN+rVV10": 0.14, "HSE06-D3(BJ)": 0.13, "rev-vdW-DF2": 0.27, "RPBE": 0.8, "ωB97M-V": 0.09}, {"member": "CH₃", "note": "F* + B(CH₃)₃ → CH₃* + BF(CH₃)₂. B goes to a bridging F of the same Al atom. The B–F bond is already made at the path's start, so its saddle is only a later part's, and an earlier one may lie higher. No path was converged up to one of its minima, so a higher saddle may lie there. Its own record lists a doubt.", "r²SCAN+rVV10": 0.67, "HSE06-D3(BJ)": 0.65, "rev-vdW-DF2": 0.6, "RPBE": 0.94, "ωB97M-V": 0.67}, {"member": "Cl", "note": "F* + BCl₃ → Cl* + BFCl₂. B goes to a terminal F of the same Al atom. The barrier counts from a state in which one of the gas's ligands is also bonded to another metal atom than the reacting one, and so includes its release from there. No path was converged up to one of its minima, so a higher saddle may lie there. Its own record lists a doubt.", "r²SCAN+rVV10": 0.16, "HSE06-D3(BJ)": 0.2, "rev-vdW-DF2": 0.28, "RPBE": 0.75, "ωB97M-V": 0.14}], "agreement": {"margin": 0.03, "all methods but RPBE": {"on_each_member's_sign": {"agree": 3, "disagree": 0}, "on_each_pair's_order": {"agree": 2, "disagree": 0, "too_close_to_tell": 1}}, "all methods": {"on_each_member's_sign": {"agree": 3, "disagree": 0}, "on_each_pair's_order": {"agree": 2, "disagree": 1}}, "HSE06-D3(BJ) against r²SCAN+rVV10": {"on_each_member's_sign": {"agree": 3, "disagree": 0}, "on_each_pair's_order": {"agree": 2, "disagree": 0, "too_close_to_tell": 1}, "mean_difference": 0.00333, "mean_absolute_difference_as_percent_of_the_mean_size": 7.2, "mean_absolute_difference_in_changes_between_members_as_percent_of_their_mean_size": 11.3}, "rev-vdW-DF2 against r²SCAN+rVV10": {"on_each_member's_sign": {"agree": 3, "disagree": 0}, "on_each_pair's_order": {"agree": 2, "disagree": 0, "too_close_to_tell": 1}, "mean_difference": 0.06, "mean_absolute_difference_as_percent_of_the_mean_size": 33.0, "mean_absolute_difference_in_changes_between_members_as_percent_of_their_mean_size": 37.7}, "ωB97M-V against r²SCAN+rVV10": {"on_each_member's_sign": {"agree": 3, "disagree": 0}, "on_each_pair's_order": {"agree": 2, "disagree": 0, "too_close_to_tell": 1}, "mean_difference": -0.0233, "mean_absolute_difference_as_percent_of_the_mean_size": 7.2, "mean_absolute_difference_in_changes_between_members_as_percent_of_their_mean_size": 9.4}, "RPBE against r²SCAN+rVV10": {"on_each_member's_sign": {"agree": 3, "disagree": 0}, "on_each_pair's_order": {"agree": 2, "disagree": 0, "too_close_to_tell": 1}, "mean_difference": 0.507, "mean_absolute_difference_as_percent_of_the_mean_size": 156.7, "mean_absolute_difference_in_changes_between_members_as_percent_of_their_mean_size": 73.6}}}, {"quantity": "the adsorption energy, in eV", "methods_and_checks": ["A model of a step in thermal atomic layer etching. Materials and reagents are varied systematically, so this pair needn't be a known or workable etch. A star marks what is bound to the surface. Each gas is the one written molecule, though some would condense or form dimers, as those of Al and Ga do strongly. Plane-wave PAW DFT on slabs in the DFT code, with no zero-point terms. A learned potential proposed the structures, r²SCAN+rVV10 converged them, and any other method is a single point on those. This sort missed our check against the temperatures at which chlorosilanes begin to exchange Cl for F on fluoride powders, which tests only an order. Over 14 cases, the path's highest point over the free reagent in r²SCAN+rVV10 put 16 of 22 like pairs (73%) in the measured order, where the mark was 75% and chance gives 50%. No other reagent or sort of surface was tested. Si(CH₃)₄, which doesn't react, lay above SiCl₄ on 5 of the 5 fluorides that have both values, where the mark was 5 of 6. No single step's measured barrier was found. RPBE has no dispersion term, so can put a state that dispersion binds, as it does a large adsorbed molecule, far too high. The methods' agreement is therefore also counted without it. On bare oxides alone, it found a lower one in 4 of 7. "], "members": [{"member": "Br", "note": "F* + BBr₃ → Br* + BFBr₂. The gas is bound as an adduct, by its B to the surface's F. Its own record lists a doubt.", "r²SCAN+rVV10": -1.24, "HSE06-D3(BJ)": -1.21, "rev-vdW-DF2": -0.92, "RPBE": 0.22, "ωB97M-V": -1.23}, {"member": "CH₃", "note": "F* + B(CH₃)₃ → CH₃* + BF(CH₃)₂. Its own record lists a doubt.", "r²SCAN+rVV10": -0.73, "HSE06-D3(BJ)": -0.62, "rev-vdW-DF2": -0.54, "RPBE": 0.27, "ωB97M-V": -0.7}, {"member": "Cl", "note": "F* + BCl₃ → Cl* + BFCl₂. The gas is bound as an adduct, by its B to the surface's F. Its own record lists a doubt.", "r²SCAN+rVV10": -1.06, "HSE06-D3(BJ)": -0.97, "rev-vdW-DF2": -0.79, "RPBE": 0.17, "ωB97M-V": -1.05}], "agreement": {"margin": 0.03, "all methods but RPBE": {"on_each_member's_sign": {"agree": 3, "disagree": 0}, "on_each_pair's_order": {"agree": 3, "disagree": 0}}, "all methods": {"on_each_member's_sign": {"agree": 0, "disagree": 3}, "on_each_pair's_order": {"agree": 2, "disagree": 1}}, "HSE06-D3(BJ) against r²SCAN+rVV10": {"on_each_member's_sign": {"agree": 3, "disagree": 0}, "on_each_pair's_order": {"agree": 3, "disagree": 0}, "mean_difference": 0.0767, "mean_absolute_difference_as_percent_of_the_mean_size": 7.6, "mean_absolute_difference_in_changes_between_members_as_percent_of_their_mean_size": 15.7}, "rev-vdW-DF2 against r²SCAN+rVV10": {"on_each_member's_sign": {"agree": 3, "disagree": 0}, "on_each_pair's_order": {"agree": 3, "disagree": 0}, "mean_difference": 0.26, "mean_absolute_difference_as_percent_of_the_mean_size": 25.7, "mean_absolute_difference_in_changes_between_members_as_percent_of_their_mean_size": 25.5}, "ωB97M-V against r²SCAN+rVV10": {"on_each_member's_sign": {"agree": 3, "disagree": 0}, "on_each_pair's_order": {"agree": 3, "disagree": 0}, "mean_difference": 0.0167, "mean_absolute_difference_as_percent_of_the_mean_size": 1.7, "mean_absolute_difference_in_changes_between_members_as_percent_of_their_mean_size": 3.9}, "RPBE against r²SCAN+rVV10": {"on_each_member's_sign": {"agree": 0, "disagree": 3}, "on_each_pair's_order": {"agree": 2, "disagree": 1}, "mean_difference": 1.23, "mean_absolute_difference_as_percent_of_the_mean_size": 121.8, "mean_absolute_difference_in_changes_between_members_as_percent_of_their_mean_size": 90.2}}}, {"quantity": "the reaction energy, in eV", "methods_and_checks": ["A model of a step in thermal atomic layer etching. Materials and reagents are varied systematically, so this pair needn't be a known or workable etch. A star marks what is bound to the surface. Each gas is the one written molecule, though some would condense or form dimers, as those of Al and Ga do strongly. Plane-wave PAW DFT on slabs in the DFT code, with no zero-point terms. A learned potential proposed the structures, r²SCAN+rVV10 converged them, and any other method is a single point on those. This sort missed our check against the temperatures at which chlorosilanes begin to exchange Cl for F on fluoride powders, which tests only an order. Over 14 cases, the path's highest point over the free reagent in r²SCAN+rVV10 put 16 of 22 like pairs (73%) in the measured order, where the mark was 75% and chance gives 50%. No other reagent or sort of surface was tested. Si(CH₃)₄, which doesn't react, lay above SiCl₄ on 5 of the 5 fluorides that have both values, where the mark was 5 of 6. No single step's measured barrier was found. RPBE has no dispersion term, so can put a state that dispersion binds, as it does a large adsorbed molecule, far too high. The methods' agreement is therefore also counted without it. On bare oxides alone, it found a lower one in 4 of 7. "], "members": [{"member": "Br", "note": "F* + BBr₃ → Br* + BFBr₂. Its own record lists a doubt.", "r²SCAN+rVV10": -0.34, "HSE06-D3(BJ)": -0.37, "rev-vdW-DF2": -0.28, "RPBE": -0.28, "ωB97M-V": -0.39}, {"member": "CH₃", "note": "F* + B(CH₃)₃ → CH₃* + BF(CH₃)₂. The surface after is in the lowest form that was found with the ligand on that atom, and not the path's own. Its own record lists a doubt.", "r²SCAN+rVV10": 0.22, "rev-vdW-DF2": 0.15, "RPBE": 0.14, "HSE06-D3(BJ)": 0.16, "ωB97M-V": 0.17}, {"member": "Cl", "note": "F* + BCl₃ → Cl* + BFCl₂. Its own record lists a doubt.", "r²SCAN+rVV10": -0.29, "HSE06-D3(BJ)": -0.32, "rev-vdW-DF2": -0.24, "RPBE": -0.24, "ωB97M-V": -0.33}], "agreement": {"margin": 0.03, "all methods but RPBE": {"on_each_member's_sign": {"agree": 3, "disagree": 0}, "on_each_pair's_order": {"agree": 3, "disagree": 0}}, "all methods": {"on_each_member's_sign": {"agree": 3, "disagree": 0}, "on_each_pair's_order": {"agree": 3, "disagree": 0}}, "HSE06-D3(BJ) against r²SCAN+rVV10": {"on_each_member's_sign": {"agree": 3, "disagree": 0}, "on_each_pair's_order": {"agree": 3, "disagree": 0}, "mean_difference": -0.04, "mean_absolute_difference_as_percent_of_the_mean_size": 14.1, "mean_absolute_difference_in_changes_between_members_as_percent_of_their_mean_size": 5.4}, "rev-vdW-DF2 against r²SCAN+rVV10": {"on_each_member's_sign": {"agree": 3, "disagree": 0}, "on_each_pair's_order": {"agree": 3, "disagree": 0}, "mean_difference": 0.0133, "mean_absolute_difference_as_percent_of_the_mean_size": 21.2, "mean_absolute_difference_in_changes_between_members_as_percent_of_their_mean_size": 23.2}, "ωB97M-V against r²SCAN+rVV10": {"on_each_member's_sign": {"agree": 3, "disagree": 0}, "on_each_pair's_order": {"agree": 3, "disagree": 0}, "mean_difference": -0.0467, "mean_absolute_difference_as_percent_of_the_mean_size": 16.5, "mean_absolute_difference_in_changes_between_members_as_percent_of_their_mean_size": 1.8}, "RPBE against r²SCAN+rVV10": {"on_each_member's_sign": {"agree": 3, "disagree": 0}, "on_each_pair's_order": {"agree": 3, "disagree": 0}, "mean_difference": 0.01, "mean_absolute_difference_as_percent_of_the_mean_size": 22.4, "mean_absolute_difference_in_changes_between_members_as_percent_of_their_mean_size": 25.0}}}]}